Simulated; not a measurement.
{"formula": "C11H14N4O5", "space_group": "P-1", "property": "spin–orbit splittings at the band edges", "method": {"name": "r²SCAN with spin–orbit coupling", "program": "dft", "known_error": "In our tests on 11 semiconductors with no atom heavier than tellurium, r²SCAN's split-off energies were typically 5% under the measured ones (in Carrier and Wei, arXiv:cond-mat/0403409), while its gaps are usually too narrow, and its spin splittings have had only one test against measurement (Sakano et al., arXiv:1205.3005)."}, "notes": ["The bands, and so the gap, were made self-consistent with spin–orbit coupling, with no atom moved.", "The crystal has an inversion, which with time reversal keeps every level twofold, so no band's spins are split.", "Coordinates of k are in the reciprocal axes of the conventional cell.", "The remaining notes are on the crystal's structure and ground state.", "In a crystal of molecules, the gap in r²SCAN+rVV10 was typically 35 to 45% narrower than by G₀W₀ in our tests."], "caution": "The crystal's structure or ground state is in some doubt; see the notes after the results.", "structure": {"cell": {"a": 8.016, "b": 8.234, "c": 10.452, "alpha": 103.13, "beta": 88.82, "gamma": 120.71}, "sites": [["C", "2i", 0.0669, 0.3392, 0.4007], ["C", "2i", 0.0682, 0.8286, 0.43], ["C", "2i", 0.1091, 0.7082, 0.6541], ["C", "2i", 0.1357, 0.6737, 0.7844], ["C", "2i", 0.1829, 0.0066, 0.8815], ["C", "2i", 0.1969, 0.8539, 0.8951], ["C", "2i", 0.2234, 0.3301, 0.9581], ["C", "2i", 0.2842, 0.3325, 0.5562], ["C", "2i", 0.2764, 0.8662, 0.0216], ["C", "2i", 0.2787, 0.8191, 0.5921], ["C", "2i", 0.3209, 0.1918, 0.1032], ["H", "2i", 0.001, 0.549, 0.8025], ["H", "2i", 0.1156, 0.2729, 0.873], ["H", "2i", 0.2003, 0.4211, 0.3581], ["H", "2i", 0.125, 0.0092, 0.7897], ["H", "2i", 0.1793, 0.3928, 0.0449], ["H", "2i", 0.2694, 0.2486, 0.6266], ["H", "2i", 0.2484, 0.636, 0.7851], ["H", "2i", 0.3744, 0.4876, 0.6047], ["H", "2i", 0.363, 0.9561, 0.4387], ["H", "2i", 0.3632, 0.4437, 0.9375], ["H", "2i", 0.3509, 0.2931, 0.4724], ["H", "2i", 0.3963, 0.0556, 0.208], ["H", "2i", 0.4027, 0.7431, 0.1983], ["H", "2i", 0.4344, 0.5903, 0.2343], ["O", "2i", 0.055, 0.8898, 0.3364], ["O", "2i", 0.2976, 0.7378, 0.0465], ["O", "2i", 0.3791, 0.3393, 0.1942], ["O", "2i", 0.4568, 0.7203, 0.2703], ["O", "2i", 0.4482, 0.8694, 0.6306], ["N", "2i", 0.0904, 0.2851, 0.5095], ["N", "2i", 0.239, 0.1697, 0.9814], ["N", "2i", 0.2443, 0.8692, 0.4832], ["N", "2i", 0.3325, 0.0368, 0.1175]], "relaxed_in": "r²SCAN+rVV10", "starting_structure": "a measured one from the Crystallography Open Database"}, "values": {"r²SCAN_gap_without_the_coupling_eV": 3.47, "r²SCAN_gap_with_the_coupling_eV": 3.47, "valence_top_at": "near k = (0.29, −0.08, 0.46)", "conduction_bottom_at": "zone-boundary point k = (0.5, −0.5, 0)", "valence_spin_splitting_meV": 0, "valence_spin_splitting_coefficient_α_eV_Å": 0, "conduction_spin_splitting_meV": 0, "conduction_spin_splitting_coefficient_α_eV_Å": 0}, "ground_state": {"method": "r²SCAN+rVV10", "program": "dft", "energy_above_hull_meV_per_atom": 147, "magnetic_order": "none"}, "notes_on_the_results": {"notes": ["Without the coupling, neither edge is a threefold level that lies clear of the other bands, so no split-off energy is given.", "The remaining notes are on the crystal's structure and ground state.", "The crystal's relaxation moved far from the starting structure.", "Its volume ends 8% smaller than in the measured structure from which it began. The calculation leaves out thermal and zero-point expansion."]}, "run_times": {"this_property": ["r²SCAN single point, 2 runs (68 atoms): 8 s (18 k-points) and 31 s (80 k-points) on 16 vCPUs (Intel Xeon).", "r²SCAN single point with band energies, 3 runs (68 atoms, 18 k-points): from 25 s (bands at 75 k-points) to 43 s (bands at 97 k-points) on 16 vCPUs (Intel Xeon), summing to 95 s.", "r²SCAN+SOC single point with band energies (68 atoms, 18 k-points, with a search for the band edges over many further k-points): 28 s on 16 vCPUs (Intel Xeon).", "Together these used 43 vCPU-minutes."]}}